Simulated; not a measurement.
{"material": "amorphous Pr₀.₇Ga₀.₃O₁.₅ on GaN", "family": "amorphous insulators on GaN and silicon carbide", "design": {"channel": "GaN", "host": "Pr", "guest": "Ga", "share": 0.3, "nitrogen": 0}, "what": "one cell of amorphous Pr₀.₇Ga₀.₃O₁.₅", "formula": "Ga12Pr28O60", "method": "Quenched from the melt with the learned potential PET-MAD, which also gave the vibrations, and relaxed with its cell in r²SCAN (our DFT code). The gap with vibrations is from one snapshot, so its difference from the gap at rest is noisy. A gap is at Γ. It passes over one filled level for every 20 anions, and up to as many empty ones that are spread over fewer than ten atoms. The optical permittivity is from r²SCAN in VASP.", "check_against_measurements": {"summary": "Barriers for holes were compared with 18 photoemission values from three groups, mostly of simple oxides on GaN. A change of insulator within one group's values was 0.63 eV off, against 1.03 eV for predicting no change, but among the metal oxides alone it was hardly better than predicting no change. Barriers for electrons failed the same check (1.6 eV off, no better than no change), and oxynitrides, the interface's own dipole and the other properties are unchecked.", "properties": {"barrier for holes": {"bar": "missed, with an error in a change of 0.63 eV, where 0.5 was allowed and predicting no change gives 1.03", "least_change_taken_as_resolved": "0.65 eV"}}, "failed": {"barrier for electrons": "an error in a change of 1.63 eV, against a bar of 0.50 and 1.60 for predicting no change"}}, "known_limit": "Against 12 measured cases on GaN and SiC, ten of this method's conduction edges were within about 0.8 eV, as often high as low. MgO's was about 3 eV too low, and that of an oxide of Al and Ti 1.5 eV too high. So a change in the barrier for electrons between insulators was no better than predicting none. Where our DFT code holds a lanthanide's 4f shell in the core, it uses pslibrary's PAW files with an added f projector. That projector was set by agreement with VASP, so a repeat in VASP isn't wholly independent.", "caveats": ["The learned potential treated Pr as La. DFT has Pr with its 4f shell in the core, so the edges leave out any 4f levels.", "By our own rule, a cell is partly crystallised if its cations' strongest Bragg peak is over half a perfect crystal's. Glassy ones have 0.15 to 0.4 of it, and some lie between.", "The hybrid's gaps of these glasses can miss those of real films by about 2 eV either way. Silica's is 9.9 eV against a measured 8.9 (Afanas'ev and Stesmans, 2000), and MgO's barriers on GaN are 2.3 eV for holes and 0.1 for electrons, against a measured 1.2 and 2.8 (Supardan and colleagues, 2019)."], "quench_ps": 14.7, "partly_crystallised": false, "density_g_cm3": 6.08, "optical_permittivity_zz": 3.955, "gap_ev": {"r2scan": 3.591, "hse06": 4.577, "dielectric_dependent_pbe0": 5.338, "dielectric_dependent_pbe0_with_vibrations": 5.087}, "cations": {"Ga": {"anions_around": 4.333, "median_bond_angstrom": 1.863}, "Pr": {"anions_around": 6.607, "median_bond_angstrom": 2.447}}, "largest_force_left_ev_angstrom": 0.046, "structure_from_learned_potential": {"lattice_angstrom": [[11.766, 0.0, 0.0], [0.0, 11.766, 0.0], [0.0, 0.0, 11.766]], "sites_fractional": [["O", 0.0632, 0.3073, 0.6535], ["Ga", 0.2263, 0.6267, 0.224], ["Pr", 0.8322, 0.9984, 0.5836], ["Ga", 0.7903, 0.3342, 0.6105], ["O", 0.707, 0.0702, 0.7376], ["O", 0.0285, 0.0675, 0.5169], ["O", 0.9553, 0.6116, 0.395], ["Ga", 0.329, 0.4603, 0.405], ["Ga", 0.6421, 0.5919, 0.9088], ["Pr", 0.2978, 0.7227, 0.6432], ["O", 0.2765, 0.1214, 0.5749], ["O", 0.2115, 0.2536, 0.1879], ["Pr", 0.9335, 0.6627, 0.1813], ["Pr", 0.0963, 0.8993, 0.1215], ["O", 0.2776, 0.8487, 0.024], ["O", 0.1293, 0.7484, 0.2476], ["O", 0.3746, 0.6671, 0.2087], ["O", 0.4158, 0.1333, 0.3457], ["Pr", 0.2256, 0.1583, 0.3823], ["O", 0.9111, 0.8633, 0.1954], ["Pr", 0.7977, 0.3178, 0.0983], ["Ga", 0.0041, 0.2219, 0.5336], ["O", 0.4761, 0.1943, 0.7586], ["O", 0.6781, 0.5285, 0.762], ["O", 0.2527, 0.871, 0.5201], ["Pr", 0.4122, 0.2758, 0.138], ["O", 0.7283, 0.8278, 0.636], ["Pr", 0.4284, 0.9811, 0.4897], ["O", 0.0173, 0.7188, 0.0112], ["Pr", 0.9122, 0.8075, 0.8739], ["O", 0.194, 0.5234, 0.3448], ["O", 0.9302, 0.6025, 0.7883], ["Pr", 0.7979, 0.4811, 0.3632], ["O", 0.9662, 0.1993, 0.1298], ["O", 0.6146, 0.427, 0.408], ["O", 0.2016, 0.1545, 0.8109], ["O", 0.5518, 0.8262, 0.4264], ["Pr", 0.1048, 0.544, 0.9214], ["O", 0.7467, 0.4768, 0.9594], ["O", 0.7078, 0.7299, 0.9155], ["O", 0.4065, 0.5764, 0.4813], ["Pr", 0.3784, 0.0442, 0.8583], ["Pr", 0.1255, 0.0102, 0.6929], ["O", 0.8481, 0.209, 0.5386], ["Pr", 0.921, 0.1098, 0.2947], ["O", 0.1494, 0.5417, 0.1162], ["Ga", 0.8095, 0.0925, 0.8571], ["O", 0.211, 0.6812, 0.8279], ["O", 0.9474, 0.1254, 0.7897], ["Ga", 0.202, 0.8241, 0.8894], ["O", 0.7241, 0.6391, 0.2508], ["O", 0.639, 0.3062, 0.6321], ["Pr", 0.6161, 0.8656, 0.7972], ["O", 0.7402, 0.0418, 0.2793], ["O", 0.7968, 0.2834, 0.2942], ["O", 0.2739, 0.8935, 0.7659], ["O", 0.259, 0.4225, 0.8911], ["O", 0.5214, 0.9446, 0.9536], ["O", 0.1128, 0.0059, 0.2928], ["Pr", 0.5297, 0.5966, 0.3149], ["O", 0.6907, 0.6385, 0.4986], ["O", 0.0475, 0.2877, 0.3983], ["O", 0.0257, 0.3456, 0.9193], ["O", 0.7372, 0.1923, 0.9515], ["O", 0.5896, 0.8636, 0.1705], ["Pr", 0.6554, 0.0287, 0.0863], ["Pr", 0.4566, 0.7774, 0.0613], ["Pr", 0.7292, 0.8391, 0.3097], ["Pr", 0.6174, 0.2174, 0.3597], ["O", 0.1108, 0.6709, 0.5705], ["Ga", 0.4047, 0.4743, 0.8941], ["Pr", 0.0776, 0.4933, 0.5143], ["O", 0.9598, 0.8741, 0.6861], ["Ga", 0.9823, 0.2791, 0.7871], ["O", 0.4876, 0.6079, 0.9339], ["Ga", 0.6073, 0.7607, 0.5547], ["O", 0.7878, 0.9566, 0.9287], ["O", 0.0817, 0.9285, 0.911], ["Ga", 0.5773, 0.1196, 0.6594], ["Pr", 0.0805, 0.387, 0.2222], ["O", 0.9065, 0.4643, 0.1757], ["Pr", 0.8771, 0.6921, 0.5824], ["O", 0.6017, 0.2103, 0.1572], ["O", 0.6123, 0.0852, 0.5115], ["O", 0.4144, 0.4231, 0.2813], ["O", 0.5072, 0.7198, 0.6668], ["O", 0.2615, 0.3691, 0.5104], ["O", 0.4928, 0.98, 0.6812], ["Pr", 0.2951, 0.2901, 0.6928], ["O", 0.8827, 0.855, 0.4536], ["O", 0.3266, 0.1427, 0.0167], ["O", 0.838, 0.3459, 0.7655], ["Pr", 0.0848, 0.8346, 0.4225], ["Pr", 0.5595, 0.5017, 0.5978], ["Ga", 0.8243, 0.4964, 0.8179], ["O", 0.4439, 0.4364, 0.7445], ["Pr", 0.1398, 0.1917, 0.9974], ["O", 0.4916, 0.3736, 0.9795], ["O", 0.865, 0.4607, 0.5568], ["Pr", 0.614, 0.3164, 0.8399]]}, "structure_after_r2scan": {"lattice_angstrom": [[11.441, 0.029, 0.282], [0.029, 11.361, -0.035], [0.282, -0.035, 12.072]], "sites_fractional": [["O", 0.0682, 0.2924, 0.6461], ["Ga", 0.2357, 0.618, 0.2169], ["Pr", 0.8255, 0.9908, 0.5971], ["Ga", 0.776, 0.3311, 0.6002], ["O", 0.6978, 0.0455, 0.7538], ["O", 0.0265, 0.0368, 0.5259], ["O", 0.9841, 0.533, 0.341], ["Ga", 0.3557, 0.4568, 0.4026], ["Ga", 0.5947, 0.5768, 0.9132], ["Pr", 0.287, 0.6963, 0.6364], ["O", 0.2659, 0.1113, 0.573], ["O", 0.2512, 0.2736, 0.1935], ["Pr", 0.937, 0.6669, 0.1978], ["Pr", 0.1042, 0.9033, 0.1153], ["O", 0.2854, 0.8608, 0.0115], ["O", 0.1376, 0.7462, 0.2443], ["O", 0.3917, 0.6501, 0.1944], ["O", 0.4398, 0.1124, 0.3654], ["Pr", 0.2494, 0.165, 0.3671], ["O", 0.9244, 0.8865, 0.2194], ["Pr", 0.82, 0.3238, 0.0749], ["Ga", 0.0103, 0.1984, 0.5327], ["O", 0.45, 0.1995, 0.75], ["O", 0.6579, 0.551, 0.7621], ["O", 0.2562, 0.853, 0.5155], ["Pr", 0.428, 0.3535, 0.1315], ["O", 0.7201, 0.8121, 0.6461], ["Pr", 0.4236, 0.9788, 0.5174], ["O", 0.0146, 0.7248, 0.0274], ["Pr", 0.9006, 0.8073, 0.8935], ["O", 0.2229, 0.508, 0.3333], ["O", 0.9096, 0.6067, 0.8102], ["Pr", 0.7885, 0.4811, 0.3765], ["O", 0.0054, 0.2064, 0.1234], ["O", 0.664, 0.3634, 0.4852], ["O", 0.1972, 0.1456, 0.8221], ["O", 0.5614, 0.827, 0.4297], ["Pr", 0.0657, 0.5349, 0.9435], ["O", 0.7154, 0.4556, 0.9502], ["O", 0.6597, 0.7193, 0.9516], ["O", 0.4111, 0.584, 0.4799], ["Pr", 0.3752, 0.0394, 0.8583], ["Pr", 0.1173, 0.9952, 0.7061], ["O", 0.8503, 0.1989, 0.5388], ["Pr", 0.9351, 0.1196, 0.2815], ["O", 0.1785, 0.5236, 0.1081], ["Ga", 0.8018, 0.0833, 0.8595], ["O", 0.2118, 0.6512, 0.8417], ["O", 0.9361, 0.114, 0.7713], ["Ga", 0.2096, 0.8066, 0.8886], ["O", 0.7377, 0.6533, 0.2692], ["O", 0.6364, 0.2922, 0.6861], ["Pr", 0.5816, 0.8266, 0.7932], ["O", 0.7385, 0.066, 0.2641], ["O", 0.8247, 0.3081, 0.2706], ["O", 0.2746, 0.8734, 0.7599], ["O", 0.237, 0.4133, 0.8942], ["O", 0.5231, 0.9515, 0.9539], ["O", 0.1298, 0.0151, 0.2877], ["Pr", 0.5323, 0.6515, 0.3247], ["O", 0.6742, 0.6147, 0.4989], ["O", 0.055, 0.2646, 0.3965], ["O", 0.0007, 0.3328, 0.9138], ["O", 0.7292, 0.1934, 0.9495], ["O", 0.5894, 0.8636, 0.184], ["Pr", 0.6399, 0.0436, 0.0853], ["Pr", 0.4701, 0.7811, 0.0561], ["Pr", 0.7371, 0.8696, 0.313], ["Pr", 0.6165, 0.2134, 0.3555], ["O", 0.0899, 0.657, 0.5605], ["Ga", 0.3469, 0.5348, 0.8616], ["Pr", 0.0844, 0.4685, 0.4959], ["O", 0.9481, 0.8601, 0.7065], ["Ga", 0.973, 0.2729, 0.778], ["O", 0.4487, 0.6674, 0.883], ["Ga", 0.6125, 0.7534, 0.5522], ["O", 0.7987, 0.967, 0.964], ["O", 0.081, 0.9106, 0.9053], ["Ga", 0.584, 0.1275, 0.6695], ["Pr", 0.0722, 0.3872, 0.2227], ["O", 0.938, 0.4847, 0.104], ["Pr", 0.8866, 0.6824, 0.61], ["O", 0.599, 0.2475, 0.145], ["O", 0.6261, 0.0812, 0.5244], ["O", 0.4863, 0.4203, 0.3121], ["O", 0.4901, 0.7218, 0.6491], ["O", 0.2789, 0.3521, 0.4938], ["O", 0.489, 0.9826, 0.6974], ["Pr", 0.2807, 0.284, 0.6841], ["O", 0.8818, 0.8318, 0.4636], ["O", 0.3971, 0.2084, 0.983], ["O", 0.8408, 0.3553, 0.7456], ["Pr", 0.0894, 0.8538, 0.417], ["Pr", 0.5478, 0.4918, 0.6111], ["Ga", 0.7979, 0.492, 0.8178], ["O", 0.3663, 0.4881, 0.711], ["Pr", 0.1808, 0.2457, 0.9877], ["O", 0.4758, 0.4627, 0.9567], ["O", 0.8776, 0.4662, 0.5511], ["Pr", 0.5709, 0.2943, 0.8788]]}, "run_times": ["r²SCAN and HSE06 on the channel's crystal in our DFT code (4 atoms): 11 s on 16 vCPUs (Intel Xeon).", "melt, quench and vibrations of the glass with PET-MAD, 6 runs (100 atoms): 1,234 to 2,004 s each on 4 vCPUs (AMD EPYC, Intel Xeon).", "r²SCAN relaxation of the glass in our DFT code, 6 runs (100 atoms): 270 to 1,003 s each on 16 vCPUs (AMD EPYC, Intel Xeon).", "levels of the glass in our DFT code, once with HSE06 and twice with dielectric-dependent PBE0, 6 runs (100 atoms): 258 to 734 s each on 16 vCPUs (AMD EPYC, Intel Xeon).", "melt and quench of the insulator on the channel with PET-MAD, 10 runs (277 atoms): 893 to 1,693 s each on 16 vCPUs (AMD EPYC, Intel Xeon).", "r²SCAN relaxation of the stack in our DFT code, 10 runs (367 atoms): 499 to 2,370 s each on 16 vCPUs (AMD EPYC, Intel Xeon)."]}